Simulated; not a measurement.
{"what": "Modifying a surface, as before an etch: added S, on bare Ir(111)", "coverage": "6 S atoms in the cell, which is 7.9 per nm², or 1/2 for each (1×1) cell of the unreconstructed face", "series": "The coverage changes, through 1, 3, 4, 6, 9 and 12 in the cell.", "method": "Plane-wave PAW DFT in our DFT code, with a smooth cutoff centred on 570 eV, a shifted 4×4 mesh, a dipole correction, and Gaussian smearing of 0.2 eV, extrapolated to zero. Slabs and gases were relaxed in r²SCAN+rVV10. RPBE and rev-vdW-DF2 are single points on the r²SCAN+rVV10 structures and lattice, and of those only rev-vdW-DF2 has dispersion. The cell keeps the untreated lattice, so a modified layer can be strained. Energies have no zero-point, thermal or spin–orbit terms, and none is a barrier. Each slab's energy had a search for lower electronic states, spin-polarised ones included. Each gas is the lowest of a few shapes, in each functional's own lowest spin, which needn't be the measured ground state.", "starting_surface": "Ir₆₀, over 76.4 Å². The slab was cut from the bulk crystal, with 5 atomic layers. The lowest 2 are held at the bulk's places.", "search": "Basin hopping with short anneals, on the learned potentials PET-MAD-XS and PET-MAD-S (1.6), which have no spin, tried 11,295 structures, with the added atoms on the surface, in its bonds and beneath it. The lowest structures at a lower coverage (repeated at other sites) and with other added elements were also tried here, first on a learned potential. The surface's own atoms could move, but none was added or lost. A structure didn't count if a molecule had come off, if two like added atoms had bonded, if one lay among the held atoms, or if it stood over 6 Å above the starting top. DFT calculated 16 of them and relaxed 5, with PET-MAD-S choosing the optimiser's steps. DFT ranked them without spin, apart from the few that had a search for lower states, and then tried 2 of the others again with spin. The lowest in this cell needn't be the real surface's form, nor one that it can reach.", "known_errors": "This kind's check against measurements passed for structures, and missed for energies and levels. In r²SCAN+rVV10, 25 bond lengths of adatoms on metals, Si and Ge were off by a mean 1.3% (0.03 Å), and the commonest site was right in all 30 layers, though for I on Ni(100) the lowest structure was a rebuilt one, and not the measured overlayer. It overbound H, O, Cl and I on metals by a mean 12% of the bond to the free atom (0.41 eV in 14 cases, against a mark of 8%), and by 28% in the four with a halogen. On those 14, rev-vdW-DF2 erred by 12% and RPBE by 5%. They take the lowest calculated coverage, which can be below the measured one. In r²SCAN+rVV10, eight changes of a work function, ionisation energy or electron affinity were off by a mean 38% (0.51 eV, against a mark of 25%), and 11 of 12 measured signs were right. The largest error was 87% (2.6 eV), for O on diamond, where the search found a rebuilt layer that the real surface needn't have. Against nine measured enthalpies of reactions among main-group gases, the bare electronic energies were off by a mean 2% (0.16 eV) in r²SCAN+rVV10, 8% in RPBE, 5% in rev-vdW-DF2 and 2% in HSE06. Against four of tungsten's fluorides, which also lack spin–orbit coupling, r²SCAN+rVV10 overbound by a mean 7% (0.9 eV). Removal energies haven't been checked against measurements, and aren't etch rates. They can jump by several eV between coverages, with how well the hole heals. Of about 1,600 whose remaining atoms another calculation also reached, a fifth were over 10% lower with the rest in its lowest known form. RPBE's removal energies can be far below the others'. In one test each on Si, TiN and HfO₂, relaxing the slabs in RPBE at its own volume raised them by 1, 5 and 19% (up to 0.65 eV), which closed under a fifth of that difference. A second search, twice as hard and from another seed, ended over 0.05 eV a cell above or below the first in 3 of 78 plain overlayers, and in 33 of 76 rebuilt layers. Those 33 differed by a median 3% of the mean reaction energy (0.04 eV), and four by over 10%. On the same structures and one k-point, VASP differed from our DFT code by a mean 0.7% in both 173 reaction energies (0.01 eV) and 100 removal energies (0.03 eV).", "lowest_structure_in_r²SCAN+rVV10": "The added atoms lie on the surface, and break none of its back bonds.", "reaction_energies_eV (negative is downhill)": [{"reaction": "1/2 S₂(g) → S(surface)", "mean_from_the_starting_surface": {"r²SCAN+rVV10": -2.6, "RPBE": -1.82, "rev-vdW-DF2": -2.4}, "methods_on_its_sign": "they agree", "mean_from_4_to_6_in_the_cell": {"r²SCAN+rVV10": -1.32, "RPBE": -0.57, "rev-vdW-DF2": -1.2}}, {"reaction": "S(g) → S(surface)", "mean_from_the_starting_surface": {"r²SCAN+rVV10": -5.02, "RPBE": -4.16, "rev-vdW-DF2": -4.86}, "methods_on_its_sign": "they agree"}, {"reaction": "H₂S(g) → S(surface) + H₂(g)", "mean_from_the_starting_surface": {"r²SCAN+rVV10": -1.78, "RPBE": -1.05, "rev-vdW-DF2": -1.64}, "methods_on_its_sign": "they agree"}], "taking_off_an_atom": {"about": "The energy to take one atom of the surface into the gas, alone or with ligands from within 5 Å. PET-MAD-S ranked up to 12 unlike atoms that have enough within that reach, mostly with only their own and the nearest others, and DFT relaxed what the easiest of those left behind. That had no further search, so each value is an upper bound on its reaction's energy in this cell. A lone atom was taken from a modified site. Bonds and moves are net changes, since a like atom can drop into the hole. Only these products were tried.", "from_this_surface": [{"leaves_as": "Ir(g)", "its_unpaired_electrons_in_r²SCAN+rVV10": 3, "energy_eV": {"r²SCAN+rVV10": 8.57, "RPBE": 7.2, "rev-vdW-DF2": 8.55}, "methods_on_the_sign": "they agree", "bonds_cut": {"Ir–Ir": 9, "Ir–S": 1}, "atoms_tried": 4, "largest_move_of_the_rest_Å": 0.58}], "from_the_starting_surface": [{"leaves_as": "Ir(g)", "its_unpaired_electrons_in_r²SCAN+rVV10": 3, "energy_eV": {"r²SCAN+rVV10": 9.39, "RPBE": 8.04, "rev-vdW-DF2": 9.35}, "methods_on_the_sign": "they agree", "bonds_cut": {"Ir–Ir": 9}, "atoms_tried": 1, "largest_move_of_the_rest_Å": 0.05}]}, "the_modified_layer": {"about": "All in r²SCAN+rVV10, as means over each group. For the surface's own atoms, two numbers are the values before and after the modification. Bonds are judged by distance. A back bond joins two of the starting surface's atoms, other than H and terminal groups, and counts as broken once it's 25% longer or another atom has gone into it. ICOHP (more negative for a stronger covalent bond, and not a bond energy) and the bond order ICOBI come from our DFT code's own, still provisional projection, and compare only between bonds of the same elements. Bader's charges are left out where their basins are in doubt. Löwdin's depend on the projection, and show only trends.", "added_atoms": [{"atoms": "4 S, bonded to 3 Ir, in an fcc hollow", "height_over_those_Å": 1.64, "Bader_charge_e": -0.24, "Löwdin_charge_e": -0.09, "S–Ir": {"length_Å": 2.291, "range_Å": [2.27, 2.33], "ICOHP_eV": -3.32, "ICOBI": 0.52}}, {"atoms": "2 S, bonded to 3 Ir, in an hcp hollow", "height_over_those_Å": 1.68, "Bader_charge_e": -0.24, "Löwdin_charge_e": -0.11, "S–Ir": {"length_Å": 2.297, "range_Å": [2.26, 2.31], "ICOHP_eV": -3.27, "ICOBI": 0.51}}], "lowest_and_highest_added_atom_over_the_starting_top_Å": [1.77, 1.77], "mean_distance_to_the_nearest_like_added_atom_Å": {"S": 3.03}, "the_surface's_atoms": [{"atoms": "6 Ir, bonded to 1 S of the added atoms", "rise_Å": -0.02, "Bader_charge_e": [-0.07, 0.07], "change_of_Löwdin_charge_e": 0.09, "back_bonds_an_atom": {"before": 9.0, "kept": 9.0}, "kept_back_bonds": {"to": "Ir", "length_Å": [2.699, 2.702], "ICOHP_eV": [-1.53, -1.42], "ICOBI": [0.277, 0.243]}}, {"atoms": "6 Ir, bonded to 2 S of the added atoms", "rise_Å": 0.19, "Bader_charge_e": [-0.07, 0.17], "change_of_Löwdin_charge_e": 0.18, "back_bonds_an_atom": {"before": 9.0, "kept": 9.0}, "kept_back_bonds": {"to": "Ir", "length_Å": [2.699, 2.753], "ICOHP_eV": [-1.53, -1.25], "ICOBI": [0.277, 0.22]}}], "broken_back_bonds_in_the_cell": 0}, "levels_eV": {"work_function_before_and_after": {"r²SCAN+rVV10": [5.65, 4.7], "RPBE": [5.36, 4.44], "rev-vdW-DF2": [5.77, 4.74]}, "its_change": {"r²SCAN+rVV10": -0.95, "RPBE": -0.92, "rev-vdW-DF2": -1.03}}, "other_structures": {"others_that_r²SCAN+rVV10_relaxed_to_within_0.01_to_0.2_eV_a_cell": 1, "some_with_other_sites_or_bonds (which needn't be the next lowest)": [{"r²SCAN+rVV10_energy_above_this_one_eV_a_cell": 0.3, "added_atoms": "6 S bonded to 3 Ir. Broken bonds of the surface's own: 3."}]}, "structure": {"about": "Relaxed in r²SCAN+rVV10, in Cartesian Å, and without its 36 deepest atoms.", "cell": [[9.391, 0.0, 0.0], [-4.695, 8.133, 0.0], [0.0, 0.0, 28.0]], "added": ["S 2.37 3.90 12.57", "S 4.72 7.97 12.57", "S -0.15 5.36 12.57", "S 6.89 1.30 12.57", "S 3.26 0.22 12.57", "S 5.61 4.29 12.57"], "others": ["Ir -0.74 1.44 11.05", "Ir 1.61 5.50 11.05", "Ir 1.61 0.02 10.95", "Ir -0.79 6.83 10.95", "Ir 3.96 4.08 10.95", "Ir 6.25 2.76 10.95", "Ir -0.75 4.08 10.80", "Ir 1.56 2.74 10.80", "Ir 6.29 0.01 10.80", "Ir 3.91 6.81 10.80", "Ir -3.12 5.44 10.74", "Ir 3.93 1.38 10.74", "Ir 0.77 1.34 8.66", "Ir 3.12 5.41 8.66", "Ir 7.82 2.69 8.66", "Ir 0.78 6.76 8.66", "Ir -3.91 6.78 8.62", "Ir 3.13 2.72 8.62", "Ir -1.56 5.42 8.62", "Ir 5.48 1.36 8.62", "Ir -1.57 8.13 8.60", "Ir 5.48 4.06 8.60", "Ir 0.78 4.06 8.59", "Ir 3.13 8.13 8.59"]}, "run_times": ["r²SCAN+rVV10 relaxation of the starting surface in our DFT code, with other functionals' single points (60 atoms): 1,848 s on 16 vCPUs (AMD EPYC).", "r²SCAN+rVV10 relaxations of a gas in our DFT code, with other functionals' single points, 5 runs (1 to 3 atoms): 29 to 1,211 s each on 8 vCPUs (AMD EPYC).", "relaxations with the treatment undone, on the learned potential PET-MAD-S (1.6): 75 s on 32 vCPUs (Intel Xeon).", "r²SCAN+rVV10 relaxations of the surfaces that products leave behind, in our DFT code, with other functionals' single points, 2 runs (59 to 65 atoms): 1,747 to 2,429 s each on 32 vCPUs (Intel Xeon).", "basin hopping on the learned potentials PET-MAD-XS and PET-MAD-S (1.6), 2 runs (66 atoms): 778 to 818 s each on 16 vCPUs (Intel Xeon).", "r²SCAN+rVV10 relaxations of a coverage's candidates in our DFT code, with other functionals' single points, 2 runs (66 atoms): 3,230 to 4,071 s each on 32 vCPUs (Intel Xeon).", "relaxations with a learned potential, and not DFT, 2 runs (66 atoms): 1 s each on one shared H100."]}